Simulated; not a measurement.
{"formula": "MnTh6Cl15", "space_group": "Im-3m", "property": "relaxed structure and formation energy", "method": {"name": "r²SCAN+rVV10", "program": "our DFT code"}, "notes": ["A learned potential took the relaxation's first steps, and DFT finished it. No distortion of lower symmetry was looked for, except any that an order of spins or orbitals brings, so the crystal may be unstable against one.", "The values with spin–orbit coupling rest on a further run, with no atom moved. All the others leave it out. In our tests on ThN and ThTe, the coupling raised the formation energy by 0.01 eV per atom in our DFT code, but by 0.06 and 0.03 in VASP.", "The hull is built from a list of measured and predicted phases of these elements, in the same method. Most of those were relaxed by a learned potential and then loosely by DFT, which in a few left the potential's cell as it was.", "In our tests the cohesive energies of 22 transition metals missed by 0.4 eV per atom on average, and a compound carries its elements' errors in proportion.", "In our tests the cohesive energies of Th to Cm missed by up to 1 eV per atom.", "The states at the Fermi level are averaged over about 0.1 eV.", "A label such as Cl1 counts that element's sites, in the structure's order.", "Our list of phases has no other structure of this formula, so none was compared.", "Thorium has no stable isotope, so this crystal is radioactive."], "caution": "Some of these results are doubtful; see the notes after them.", "structure": {"cell": {"a": 11.059}, "sites": [["Mn", "2a", 0, 0, 0], ["Th", "12e", 0.2462, 0, 0], ["Cl", "6b", 0, 0.5, 0.5], ["Cl", "24h", 0, 0.2521, 0.2521]], "relaxed_in": "r²SCAN+rVV10", "before_relaxation": {"source": "a guess, made by putting other elements into another crystal's structure, and relaxing or resizing it with learned potentials", "space_group": "Im-3m", "cell": {"a": 11.185}, "sites": [["Mn", "2a", 0, 0, 0], ["Th", "12e", 0.2445, 0, 0], ["Cl", "6b", 0, 0.5, 0.5], ["Cl", "24h", 0, 0.2497, 0.2497]]}}, "values": {"formation_energy_eV_per_atom": -2.177, "energy_above_hull_meV_per_atom": 31, "cohesive_energy_eV_per_atom": 4.96, "band_gap_eV": 0.0, "states_at_fermi_level_per_eV_per_atom": 0.64, "unenhanced_sommerfeld_coefficient_mJ_per_K2_per_mol_of_atoms": 1.5, "density_g_per_cm3": 4.86, "volume_Å3_per_atom": 30.74, "magnetic_order": "none", "list_of_orders": [{"order": "no moments", "energy_meV_per_magnetic_atom": -209}, {"order": "spins opposed in half of the Mn–Mn pairs at 9.67 Å (2.7 μB on Mn)", "energy_meV_per_magnetic_atom": -3.8}, {"order": "parallel spins (2.7 μB on Mn)", "energy_meV_per_magnetic_atom": 0}, {"order": "spins opposed in all of the Mn–Mn pairs at 9.67 Å (2.7 μB on Mn)", "energy_meV_per_magnetic_atom": 0.0}], "formation_energy_with_spin_orbit_eV_per_atom": -2.178, "band_gap_with_spin_orbit_eV": 0.0, "states_at_fermi_level_with_spin_orbit_per_eV_per_atom": 0.29, "dimensions_of_bonding": 3, "is_polar": false, "nearest_neighbours_Å": {"Mn–Th": 2.72, "Th–Cl": 2.79}, "neighbours": {"Mn": "6 Th at 2.72 Å [octahedron]", "Th": "1 Mn at 2.72 Å and 5 Cl (4 at 2.79 and 1 at 2.81 Å)", "Cl1": "2 Th at 2.81 Å (180° apart)", "Cl2": "2 Th at 2.79 Å (87° apart)"}, "shortest_distances_of_other_pairs_Å": {"Th–Th": 3.85}, "lowest_mixture_of_other_formulas": [{"formula": "ThCl4", "space_group": "I4_1/a", "share_of_atoms": 0.852, "formation_energy_eV_per_atom": -2.589, "structure_is_from": "the Materials Project"}, {"formula": "Th", "share_of_atoms": 0.09}, {"formula": "Th6Mn23", "space_group": "Fm-3m", "share_of_atoms": 0.057, "formation_energy_eV_per_atom": -0.036, "structure_is_from": "the Materials Project"}], "energy_above_that_mixture_meV_per_atom": 31}, "notes_on_the_results": {"notes": ["Through its 5 Cl, Th shares corners with 5 Th (Th–Cl–Th 87 to 180°). That count leaves out Mn.", "The formation energy is relative to antiferromagnetic δ-Mn (lower in r²SCAN+rVV10 than its usual form), fcc Th and Cl₂ molecules.", "The relaxed crystal is itself among the listed phases, one built by analogy with a form of MnTh₆Br₁₅.", "This is the lowest state found from seven collinear starts. The list's distances and energies, per Mn, are from rougher runs with fewer k-points, on the structure relaxed from parallel spins. With the two compared states relaxed and with the full k-points, this state lies 306 meV per Mn below parallel spins.", "Its Fermi level lies about 0.1 eV below a gap of about 0.9 eV, with 2 holes between them for every 22 atoms.", "Spin–orbit coupling's change in the states at the Fermi level is so large that it may come from a sharp peak in the density of states, and is then unreliable."], "on_the_method": {"known_error": "On compounds with a large volume per atom in our tests, it missed measured formation enthalpies by 0.06 eV per atom and volumes by 1.7% on average. Its competing phases and elements may have used any of our builds. Put on one zero, their energies agreed within 0.13 meV per atom in nine of ten, but about one magnetic run in fifty ended in another state."}}, "run_times": {"relaxation_and_ground_state": ["The learned potential PET-OMat, first guess at the structure, which DFT may not use (22 atoms): 7 s on 4 vCPUs (Intel Xeon).", "Our DFT code, r²SCAN+rVV10 single point, 5 runs (22 atoms): from 14 s (3×3×3 k-mesh, light settings) to 40 s (3×3×3 k-mesh, spin-polarised) on 4 vCPUs (Intel Xeon), summing to 2.3 min.", "Our DFT code, r²SCAN+rVV10 single point, 7 runs: from 10 s (22 atoms, 4×4×4 k-mesh, spin-polarised) to 47 s (44 atoms, 16 k-points, spin-polarised, light settings) on 16 vCPUs, summing to 2.5 min.", "Our DFT code, r²SCAN+rVV10 relaxation, 3 runs (22 atoms): from 13 s (4×4×4 k-mesh, 2 steps) to 27 s (3×3×3 k-mesh, spin-polarised, 6 steps) on 16 vCPUs (Intel Xeon), summing to 54 s.", "Our DFT code, r²SCAN+rVV10 single point with band energies (22 atoms, 4×4×4 k-mesh, bands at 32 k-points): 19 s on 16 vCPUs (Intel Xeon).", "Our DFT code, r²SCAN+rVV10 single point with density of states (22 atoms, 3×3×3 k-mesh, 6×6×6 k-mesh for the density of states): 13 s on 16 vCPUs (Intel Xeon).", "Our DFT code, r²SCAN+rVV10+SOC single point with density of states (22 atoms, 3×3×3 k-mesh, 6×6×6 k-mesh for the density of states): 35 s on 16 vCPUs (Intel Xeon).", "Together these used 83 vCPU-minutes."]}}